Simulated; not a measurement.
{"formula": "Sr2AgTcO6", "space_group": "P2_1/c", "property": "relaxed structure and formation energy", "method": {"name": "r²SCAN", "program": "dft", "known_error": "On oxides and halides in our tests, it missed measured formation enthalpies by 0.07 eV per atom and volumes by 1% on average. Its competing phases and elements may have used any of our builds. Put on one zero, their energies agreed within 0.13 meV per atom in nine of ten, but about one magnetic run in fifty ended in another state."}, "notes": ["A learned potential took the relaxation's first steps, and DFT finished it. No distortion of lower symmetry was looked for, except any that an order of spins or orbitals brings, so the crystal may be unstable against one.", "The hull is built from a list of measured and predicted phases of these elements, in the same method. Most of those were relaxed by a learned potential and then loosely by DFT, which in a few left the potential's cell as it was.", "In our tests the cohesive energies of 22 transition metals missed by 0.4 eV per atom on average, and a compound carries its elements' errors in proportion.", "The density takes Tc's mass number as 98.", "A label such as O1 counts that element's sites, in the structure's order.", "Our list of phases has no other structure of this formula, so none was compared.", "Technetium has no stable isotope, so this crystal is radioactive.", "r²SCAN puts Cu's and Ag's filled d levels too high, so such a compound's gap is typically 0.8 to 1.5 eV too narrow, and can close."], "caution": "Some of these results are doubtful; see the notes after them.", "structure": {"cell": {"a": 5.696, "b": 6.099, "c": 9.659, "beta": 124.9}, "sites": [["Ag", "2a", 0, 0, 0], ["Sr", "4e", 0.2328, 0.0661, 0.7486], ["Tc", "2d", 0.5, 0, 0.5], ["O", "4e", 0.1845, 0.162, 0.4582], ["O", "4e", 0.2865, 0.7382, 0.4421], ["O", "4e", 0.3723, 0.04, 0.2736]], "relaxed_in": "r²SCAN", "before_relaxation": {"source": "a calculated one from the Alexandria database", "space_group": "P2_1/c", "cell": {"a": 5.777, "b": 6.195, "c": 9.766, "beta": 125.08}, "sites": [["Ag", "2a", 0, 0, 0], ["Sr", "4e", 0.2335, 0.0674, 0.7482], ["Tc", "2d", 0.5, 0, 0.5], ["O", "4e", 0.1817, 0.1599, 0.4568], ["O", "4e", 0.2873, 0.7371, 0.4397], ["O", "4e", 0.3739, 0.0428, 0.2722]]}}, "values": {"formation_energy_eV_per_atom": -2.033, "energy_above_hull_meV_per_atom": 17, "cohesive_energy_eV_per_atom": 5.01, "band_gap_eV": 0.63, "gap_is_direct": true, "least_direct_gap_eV": 0.63, "density_g_per_cm3": 5.76, "volume_Å3_per_atom": 13.76, "magnetic_order": "none", "dimensions_of_bonding": 3, "is_polar": false, "nearest_neighbours_Å": {"Tc–O": 1.88, "Ag–O": 2.26, "Sr–O": 2.46}, "neighbours": {"Ag": "6 O (2 at 2.26, 2 at 2.45 and 2 at 2.48 Å) [AgO₆ octahedron, angles 84 to 96°]", "Sr": "8 O at 2.46 to 2.86 Å [1 more O at 3.39 Å]", "Tc": "6 O (4 at 1.88 and 2 at 1.89 Å) [TcO₆ octahedron]", "O1": "1 Tc at 1.88 Å, 1 Ag at 2.45 Å and 3 Sr (1 at 2.48, 1 at 2.72 and 1 at 2.75 Å)", "O2": "1 Tc at 1.89 Å, 1 Ag at 2.48 Å and 3 Sr (1 at 2.53, 1 at 2.71 and 1 at 2.86 Å)", "O3": "1 Tc at 1.88 Å, 1 Ag at 2.26 Å and 2 Sr at 2.46 and 2.50 Å"}, "shortest_distances_of_other_pairs_Å": {"Ag–Sr": 3.3, "Sr–Tc": 3.31, "Ag–Tc": 3.96}, "lowest_mixture_of_other_formulas": [{"formula": "Sr11Tc4O24", "space_group": "I4_1/a", "share_of_atoms": 0.582, "formation_energy_eV_per_atom": -2.546, "structure_is_by_analogy": true}, {"formula": "SrTc2O8", "space_group": "R-3", "share_of_atoms": 0.222, "formation_energy_eV_per_atom": -1.967, "structure_is_from": "Alexandria"}, {"formula": "SrAg3O4", "space_group": "Pm-3n", "share_of_atoms": 0.126, "formation_energy_eV_per_atom": -0.976, "structure_is_from": "OQMD"}, {"formula": "Ag3O", "space_group": "P-31m", "share_of_atoms": 0.07, "formation_energy_eV_per_atom": -0.128, "structure_is_from": "the Materials Project"}], "energy_above_that_mixture_meV_per_atom": 17}, "notes_on_the_results": {"notes": ["With a gap as narrow as this crystal's, r²SCAN can put the wrong valley lowest, as it does in Ge.", "Through its 6 O, Ag shares faces with 2 Sr, edges with 4 Sr, and corners with 2 Sr and 6 Tc. Through its 8 O, Sr shares faces with 1 Ag and 1 Tc, edges with 2 Ag, 4 Sr and 2 Tc, and corners with 1 Ag, 6 Sr and 1 Tc. Through its 6 O, Tc shares faces with 2 Sr, edges with 4 Sr, and corners with 6 Ag and 2 Sr.", "The formation energy is relative to fcc Ag, fcc Sr (ferromagnetic in r²SCAN, unlike the real metal; the moments lower that metal by about 8 meV per Sr atom), hcp Tc and O₂ molecules.", "No moments survive from a start with parallel spins.", "The band gap is direct, at the zone-boundary point k = (0.5, 0, 0). Here k is in the reciprocal axes of the conventional cell."]}, "run_times": {"relaxation_and_ground_state": ["The learned potential PET-MAD, first guess at the structure, which DFT may not use (20 atoms): 14 s on 4 vCPUs (AMD EPYC).", "r²SCAN single point (20 atoms, 36 k-points, spin-polarised): 29 s on 4 vCPUs (Intel Xeon).", "r²SCAN single point, 2 runs (20 atoms): 12 s (140 k-points) and 14 s (192 k-points) on 16 vCPUs (Intel Xeon).", "r²SCAN relaxation (20 atoms, 72 k-points, 5 steps): 22 s on 16 vCPUs (Intel Xeon).", "r²SCAN single point with band energies, 3 runs (20 atoms, 96 k-points): from 9 s (bands at 11 k-points) to 19 s (bands at 149 k-points) on 16 vCPUs (Intel Xeon), summing to 42 s.", "Together these used 27 vCPU-minutes."]}}